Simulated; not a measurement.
{"formula": "Rb2SnBr5Cl", "space_group": "I4mm", "property": "relaxed structure and formation energy", "method": {"name": "r²SCAN+rVV10", "program": "dft"}, "notes": ["A learned potential took the relaxation's first steps, and DFT finished it. No distortion of lower symmetry was looked for, except any that an order of spins or orbitals brings, so the crystal may be unstable against one.", "The values with spin–orbit coupling rest on a further run, with no atom moved. All the others leave it out.", "The hull is built from a list of measured and predicted phases of these elements, in the same method. Most of those were relaxed by a learned potential and then loosely by DFT, which in a few left the potential's cell as it was.", "A label such as Br1 counts that element's sites, in the structure's order.", "The formation energy is relative to bcc Rb, grey Sn, solid Br₂ and Cl₂ molecules.", "Our list of phases has no other structure of this formula, so none was compared.", "The gap of a halide in r²SCAN+rVV10 is typically 25 to 35% too narrow, by our tests."], "structure": {"cell": {"a": 7.458, "c": 10.429}, "sites": [["Rb", "4b", 0, 0.5, 0], ["Sn", "2a", 0, 0, 0.2489], ["Br", "2a", 0, 0, 0.4992], ["Br", "8c", 0.2476, 0.2476, 0.2498], ["Cl", "2a", 0, 0, 0.0133]], "relaxed_in": "r²SCAN+rVV10", "before_relaxation": {"source": "a calculated one from the Alexandria database", "space_group": "I4mm", "cell": {"a": 7.694, "c": 10.931}, "sites": [["Rb", "4b", 0, 0.5, 0], ["Sn", "2a", 0, 0, 0.2495], ["Br", "2a", 0, 0, 0.4918], ["Br", "8c", 0.2433, 0.2433, 0.2493], ["Cl", "2a", 0, 0, 0.0221]]}}, "values": {"formation_energy_eV_per_atom": -1.468, "energy_above_hull_meV_per_atom": 3, "cohesive_energy_eV_per_atom": 3.01, "band_gap_eV": 1.66, "gap_is_direct": true, "least_direct_gap_eV": 1.66, "density_g_per_cm3": 4.15, "volume_Å3_per_atom": 32.23, "magnetic_order": "none", "formation_energy_with_spin_orbit_eV_per_atom": -1.465, "band_gap_with_spin_orbit_eV": 1.59, "least_direct_gap_with_spin_orbit_eV": 1.59, "dimensions_of_bonding": 3, "is_polar": true, "nearest_neighbours_Å": {"Sn–Cl": 2.46, "Sn–Br": 2.61, "Rb–Br": 3.71}, "neighbours": {"Rb": "10 Br (8 at 3.71 and 2 at 3.73 Å) and 2 Cl at 3.73 Å [RbBr₁₀Cl₂ cuboctahedron]", "Sn": "1 Cl at 2.46 Å and 5 Br at 2.61 Å [SnClBr₅ octahedron]", "Br1": "1 Sn at 2.61 Å and 4 Rb at 3.73 Å", "Br2": "1 Sn at 2.61 Å and 4 Rb at 3.71 Å", "Cl": "1 Sn at 2.46 Å and 4 Rb at 3.73 Å"}, "lowest_mixture_of_other_formulas": [{"formula": "Rb2SnBr6", "space_group": "Fm-3m", "share_of_atoms": 0.833, "formation_energy_eV_per_atom": -1.399, "structure_is_from": "the Materials Project"}, {"formula": "Rb2SnCl6", "space_group": "Fm-3m", "share_of_atoms": 0.167, "formation_energy_eV_per_atom": -1.834, "structure_is_from": "the Materials Project"}], "energy_above_that_mixture_meV_per_atom": 3}, "notes_on_the_results": {"notes": ["No moments survive from a start with parallel spins.", "The band gap is direct, at Γ."], "on_the_method": {"known_error": "On compounds with a large volume per atom in our tests, it missed measured formation enthalpies by 0.06 eV per atom and volumes by 1.7% on average. Its competing phases and elements may have used any of our builds. Put on one zero, their energies agreed within 0.13 meV per atom in nine of ten, but about one magnetic run in fifty ended in another state."}}, "run_times": {"relaxation_and_ground_state": ["The learned potential PET-MAD, first guess at the structure, which DFT may not use (9 atoms): 15 s on 4 vCPUs (Intel Xeon).", "r²SCAN+rVV10 single point, 3 runs (9 atoms): from 5 s (3×3×3 k-mesh) to 15 s (5×5×5 k-mesh) on 4 vCPUs, summing to 35 s.", "r²SCAN+rVV10 relaxation (9 atoms, 3×3×3 k-mesh, 5 steps): 13 s on 4 vCPUs (Intel Xeon).", "r²SCAN+rVV10 single point with band energies, 2 runs (9 atoms, 3×3×3 k-mesh): 6 s (bands at 3 k-points) and 11 s (bands at 37 k-points) on 4 vCPUs (Intel Xeon).", "r²SCAN+rVV10+SOC single point with band energies (9 atoms, 3×3×3 k-mesh, bands at 8 k-points): 8 s on 16 vCPUs (AMD EPYC).", "Together these used 7.5 vCPU-minutes."]}}